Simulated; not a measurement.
{"formula": "LiCaVF6", "space_group": "P312", "property": "Bader charges", "method": {"name": "r²SCAN+U (U = 1 eV on V), with Bader's analysis of the density", "program": "our DFT code", "known_error": "In our tests on over 100 crystals, our DFT code's and VASP's mean charges of an element differed by 0.01 e in the median, and by about 0.3 e at most, in perchlorates, where our DFT code's match a calculation with all the electrons."}, "notes": ["A Bader charge is not an oxidation state: in a salt it's usually smaller, and in an alloy it also counts how the atoms share the space.", "Our own script averages the atoms' charges, and gives any maximum of the density on a bond between two like atoms of a non-metal or metalloid to those atoms.", "The remaining notes are on the crystal's structure and ground state.", "In our tests on five chlorides and bromides, the gap in r²SCAN with a U was up to 1.5 eV too narrow. We have tested no fluoride, whose gap may be several eV too narrow.", "r²SCAN+U can choose the wrong magnetic order, or give one to a crystal that really has none."], "caution": "The crystal's structure or ground state is in some doubt; see the notes after the results.", "values": {"mean_charges_e": {"Li": 0.92, "Ca": 1.72, "V": 2.12, "F": -0.79}, "mean_basin_volumes_Å3": {"Li": 2.9, "Ca": 12.0, "V": 7.6, "F": 14.8}}, "structure": {"cell": {"a": 5.126, "c": 4.901}, "sites": [["Li", "1a", 0, 0, 0], ["Ca", "1d", "1/3", "2/3", 0.5], ["V", "1e", "2/3", "1/3", 0], ["F", "6l", 0.3447, 0.026, 0.7794]], "relaxed_in": "r²SCAN+U (U = 1 eV on V)", "starting_structure": "a calculated one from the Alexandria database"}, "ground_state": {"method": "r²SCAN+U", "program": "our DFT code", "energy_above_hull_meV_per_atom": 0, "magnetic_order": "ferromagnetic", "kind_of_order_is_decided_in_this_method": false}, "notes_on_the_results": {"notes": ["The remaining notes are on the crystal's structure and ground state.", "The magnetic order is undecided, since the lowest states are too close to rank with confidence.", "The gap depends on the order: in r²SCAN+U and on the same k-points, another state, with opposed spins and no net moment, has a gap that is 0.07 eV wider."]}, "run_times": {"this_property": ["Our DFT code, r²SCAN+U single point with Bader charges (9 atoms, 8×8×8 k-mesh, spin-polarised): 78 s on 4 vCPUs (Intel Xeon)."]}}